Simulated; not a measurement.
{"material": "amorphous SiO₂/largely crystalline HfO₂ with an oxide layer of 50% Li and 50% Sn, at 3.6×10¹⁴ cations/cm²", "family": "thinner and thicker dipole layers between amorphous silica and largely crystalline hafnia", "design": {"dopant": "Sn", "codopant": "Li", "share": 50, "cations": 4}, "added_cations_1e14_per_cm2": {"Li": 1.81, "Sn": 1.81}, "method": "Learned potentials made this structure. NEP89 quenched the two films, and PET-MAD relaxed them, and then, with every mass set to 25 u, melted the middle of the stack at 5000 K, held it at 3200 K for 4.5 ps, cooled it to 1400 K in 9 ps and then to 100 K, and relaxed it. r²SCAN at 500 eV (PAW, Γ point, dipole correction) then relaxed it for up to 12 steps, towards 0.12 eV/Å. Atoms tagged 0 stayed where the potentials put them, and those tagged 2 moved as one body. The undoped stacks' and crystalline oxides' values were calculated beforehand in the DFT code, with the same PAW files. A threshold shift is the vacuum step of a blank, which is the same stack with a layer of HfO₂, less this stack's. The blank's layer has as many cations as this one. What HSE06 adds to the blank is taken from a blank with eight. No cell was tested for whether bonds still join the silica to the hafnia.", "check_against_measurements": "At this dose the method failed its check. With La, Al and Y, mean shifts from the blank were 0.165 V off, where predicting no shift gives 0.166, though the three came out in the measured order. From the stack with no layer, which wasn't the check's zero, they were 0.05 V off. The measured values were interpolated or scaled from other doses, and the other elements and quantities are unchecked at this one. No measured shift was compared for Li. No measured shift was compared for Sn.", "limits": "There is no silicon channel, gate metal or fixed charge, and the layer was put at the interface by hand. The potentials have no explicit long-range electrostatics. PET-MAD's energies favour large dipoles more than r²SCAN's do, so it probably exaggerates differences between layers. The slab's free faces can set its gap. The melt's height is fixed by an assumed volume for each oxide, which the added thickness mostly repeats.", "note": "This is one small glass. Its step scatters from glass to glass by 0.6 to 1.2 V, depending on the layer, so only the mean of many is a prediction. A state's shares are as the DFT code divides it among the atoms, and another division would give other shares.", "zero_of_the_shifts": "The blank only adds HfO₂ to HfO₂, which should shift nothing, yet its vacuum step lies 0.21 ± 0.05 V from that of the stack with no layer, for an unknown cause. So the zero of these shifts is unsure by about that much, and those from the blank were mostly more negative than the measured ones.", "threshold_shift_of_all_cells_V": {"mean": -0.306, "standard_error": 0.077, "cells": 124, "mean_from_the_stack_with_no_layer": -0.094}, "r2SCAN": {"vacuum_step_hafnia_less_silica_eV": -1.768, "slab_gap_eV": 3.543, "highest_filled_state_shares": {"Si": 0.03, "O": 0.93, "Hf": 0.01, "Sn": 0.0, "Li": 0.03}, "lowest_empty_state_shares": {"Si": 0.01, "O": 0.54, "Hf": 0.28, "Sn": 0.17, "Li": 0.0}, "threshold_shift_V": -0.64, "largest_force_left_eV_per_angstrom": 0.459, "dopants": {"Li": {"effective_coordination_number": 3.31, "oxygen_bond_angstrom": 2.03, "share_of_its_oxygens_on_Si": 0.6, "share_of_its_oxygens_on_Hf": 0.8}, "Sn": {"effective_coordination_number": 5.18, "oxygen_bond_angstrom": 2.051, "share_of_its_oxygens_on_Si": 0.27, "share_of_its_oxygens_on_Hf": 0.91}}, "Si_O_Si_bridges": 42, "oxygens_on_one_Si": 12, "O_O_bonds": 0}, "structure_from_the_learned_potentials": {"cell_angstrom": [10.5, 10.5, 27.0], "elements": "Si O O O O O Si O O O O O Si Si O Si O O O Si O O O Si O Si Si Si O O Si Si O Si Si Si O O O Si Si O Si O O Si O O O O O Si O Si O O O O Si O Si O Si O O O O O O O O O O O O O O O Hf Hf O O O O O Hf Hf Hf Hf O O O O O O O Hf O Hf Hf O Hf O Hf Hf O O O O O Hf O O O O O O Hf O O O Hf O O Hf Hf O Hf O O Hf O Hf Hf O Hf O O O O O O Hf Hf Sn Li O Sn O O Li O O", "tags": "110111110011111110000100100001110110001000001000001010101010001011100111111222121221212111212211212222212221112112122112121111122212212211122211111111111", "positions_angstrom": [[0.302, 2.455, 11.283], [0.166, 5.592, 12.789], [5.498, 1.942, 7.578], [5.391, 8.57, 11.707], [10.056, 2.002, 12.651], [3.45, 7.946, 9.792], [2.424, 6.82, 9.225], [5.264, 10.478, 14.003], [8.62, 5.064, 6.479], [3.021, 6.167, 7.785], [4.135, 1.551, 12.455], [7.791, 5.053, 11.248], [4.958, 7.784, 10.362], [7.172, 4.674, 12.667], [4.946, 6.18, 10.725], [6.979, 8.829, 12.122], [3.925, 3.826, 11.196], [2.45, 4.68, 5.576], [6.457, 4.384, 7.808], [3.416, 8.642, 6.04], [3.221, 0.674, 7.218], [8.194, 6.057, 8.962], [1.993, 8.897, 6.836], [6.089, 3.212, 6.756], [3.539, 6.309, 15.353], [8.752, 9.887, 7.101], [2.376, 6.126, 6.27], [6.188, 8.374, 7.591], [5.011, 3.895, 5.753], [3.848, 1.652, 9.723], [4.327, 5.226, 11.895], [3.44, 2.288, 11.181], [9.232, 0.253, 5.801], [8.378, 6.373, 10.504], [0.518, 5.496, 11.208], [0.744, 7.982, 7.362], [3.233, 3.182, 7.571], [9.786, 8.64, 7.273], [1.068, 7.625, 8.88], [7.53, 5.58, 7.595], [8.826, 3.444, 6.38], [0.48, 1.343, 7.419], [0.002, 1.269, 5.859], [3.533, 9.895, 5.009], [1.942, 5.806, 10.422], [3.462, 3.5, 5.972], [7.404, 2.807, 5.909], [4.726, 8.61, 6.973], [8.807, 0.345, 8.42], [3.287, 2.171, 5.065], [6.644, 4.983, 17.765], [3.953, 1.818, 8.12], [2.587, 10.039, 13.291], [2.821, 0.724, 5.612], [3.147, 5.844, 12.81], [9.991, 2.781, 5.452], [7.475, 3.157, 13.03], [9.069, 2.975, 7.922], [2.426, 5.819, 14.288], [6.768, 6.92, 7.173], [9.789, 1.638, 8.479], [0.836, 6.633, 6.432], [3.778, 0.555, 13.735], [7.237, 9.408, 6.927], [5.588, 4.957, 12.898], [10.241, 1.633, 10.014], [0.139, 3.983, 10.817], [3.229, 7.18, 5.359], [1.272, 0.677, 5.098], [9.962, 6.561, 10.625], [7.317, 8.483, 13.725], [5.988, 8.303, 9.205], [1.892, 4.322, 14.611], [1.341, 6.643, 17.453], [9.139, 1.882, 18.349], [10.346, 5.372, 21.941], [2.288, 5.378, 21.981], [7.856, 3.63, 20.173], [6.356, 0.304, 18.148], [1.14, 0.123, 21.561], [6.56, 2.38, 17.893], [10.383, 3.622, 19.984], [2.29, 8.872, 21.981], [9.08, 5.376, 18.335], [5.09, 5.384, 21.922], [1.833, 2.739, 15.834], [3.721, 8.877, 20.446], [3.104, 7.2, 17.049], [6.819, 9.886, 15.135], [6.166, 7.141, 16.207], [5.092, 1.884, 21.924], [9.527, 8.888, 18.301], [10.382, 7.124, 19.985], [5.131, 7.129, 19.964], [2.659, 8.976, 15.973], [5.187, 3.957, 15.758], [8.974, 5.38, 20.469], [3.171, 1.286, 15.13], [8.973, 1.88, 20.468], [1.141, 7.125, 21.563], [7.859, 7.132, 20.173], [6.381, 0.132, 21.556], [5.09, 8.881, 21.92], [3.267, 0.059, 17.169], [1.142, 3.624, 21.563], [2.602, 0.124, 20.163], [5.13, 3.627, 19.968], [7.908, 0.825, 14.328], [10.441, 9.845, 15.733], [1.477, 0.92, 17.312], [6.383, 3.631, 21.556], [10.345, 2.414, 15.731], [7.908, 0.025, 16.822], [7.53, 5.382, 21.985], [2.797, 3.611, 17.221], [2.605, 3.627, 20.166], [10.346, 8.88, 21.94], [8.929, 2.448, 14.302], [9.338, 6.926, 15.805], [2.292, 1.873, 21.98], [1.272, 7.038, 14.44], [6.383, 7.132, 21.553], [4.23, 5.795, 18.161], [8.075, 3.825, 15.749], [6.168, 6.956, 18.219], [8.201, 3.548, 17.73], [5.299, 10.313, 16.558], [3.722, 1.877, 20.449], [7.533, 1.883, 21.991], [7.855, 0.133, 20.174], [4.763, 3.634, 17.672], [7.53, 8.883, 21.986], [3.721, 5.379, 20.448], [9.998, 0.194, 17.449], [2.602, 7.127, 20.161], [8.973, 8.883, 20.467], [7.489, 10.281, 11.788], [10.203, 8.762, 13.234], [6.667, 8.807, 18.475], [5.129, 0.13, 19.967], [10.35, 1.874, 21.937], [10.381, 0.12, 19.982], [9.988, 7.037, 17.677], [9.622, 6.972, 13.858], [6.577, 5.301, 15.509], [6.58, 1.195, 12.667], [7.796, 5.68, 13.834], [1.283, 9.129, 14.477], [3.648, 8.846, 18.291], [7.774, 7.636, 11.289], [9.236, 10.391, 12.442], [4.151, 1.617, 18.252], [1.87, 2.131, 11.431]]}, "structure_after_r2SCAN": {"cell_angstrom": [10.5, 10.5, 27.0], "elements": "Si O O O O O Si O O O O O Si Si O Si O O O Si O O O Si O Si Si Si O O Si Si O Si Si Si O O O Si Si O Si O O Si O O O O O Si O Si O O O O Si O Si O Si O O O O O O O O O O O O O O O Hf Hf O O O O O Hf Hf Hf Hf O O O O O O O Hf O Hf Hf O Hf O Hf Hf O O O O O Hf O O O O O O Hf O O O Hf O O Hf Hf O Hf O O Hf O Hf Hf O Hf O O O O O O Hf Hf Sn Li O Sn O O Li O O", "tags": "110111110011111110000100100001110110001000001000001010101010001011100111111222121221212111212211212222212221112112122112121111122212212211122211111111111", "positions_angstrom": [[0.656, 2.345, 11.216], [0.464, 5.656, 12.687], [5.498, 1.942, 7.578], [5.775, 8.387, 11.753], [10.448, 2.023, 12.619], [3.662, 7.944, 9.837], [2.568, 6.908, 9.21], [5.953, 10.334, 13.85], [8.62, 5.064, 6.479], [3.021, 6.167, 7.785], [4.597, 1.387, 12.323], [8.172, 4.744, 11.25], [5.179, 7.707, 10.387], [7.536, 4.488, 12.709], [5.188, 6.086, 10.656], [7.396, 8.631, 12.054], [4.127, 3.684, 11.136], [2.45, 4.68, 5.576], [6.457, 4.384, 7.808], [3.416, 8.642, 6.04], [3.221, 0.674, 7.218], [8.199, 5.971, 8.965], [1.993, 8.897, 6.836], [6.089, 3.212, 6.756], [4.04, 6.027, 15.256], [8.752, 9.887, 7.101], [2.376, 6.126, 6.27], [6.188, 8.374, 7.591], [5.011, 3.895, 5.753], [4.002, 1.518, 9.684], [4.66, 5.059, 11.806], [3.726, 2.124, 11.159], [9.232, 0.253, 5.801], [8.625, 6.095, 10.475], [0.841, 5.432, 11.13], [0.744, 7.982, 7.362], [3.233, 3.182, 7.571], [9.786, 8.64, 7.273], [1.197, 7.705, 8.884], [7.53, 5.58, 7.595], [8.826, 3.444, 6.38], [0.48, 1.343, 7.419], [0.002, 1.269, 5.859], [3.533, 9.895, 5.009], [2.23, 5.877, 10.417], [3.462, 3.5, 5.972], [7.404, 2.807, 5.909], [4.726, 8.61, 6.973], [8.807, 0.345, 8.42], [3.287, 2.171, 5.065], [7.794, 5.348, 17.725], [3.953, 1.818, 8.12], [3.257, 9.812, 13.231], [2.821, 0.724, 5.612], [3.494, 5.662, 12.759], [9.991, 2.781, 5.452], [7.896, 3.03, 13.237], [9.069, 2.975, 7.922], [2.853, 5.598, 14.259], [6.768, 6.92, 7.173], [9.789, 1.638, 8.479], [0.836, 6.633, 6.432], [4.442, 0.362, 13.599], [7.237, 9.408, 6.927], [5.944, 4.722, 12.728], [10.378, 1.64, 9.982], [0.69, 3.878, 10.799], [3.229, 7.18, 5.359], [1.272, 0.677, 5.098], [10.208, 6.283, 10.382], [7.966, 8.324, 13.638], [6.123, 8.322, 9.212], [2.264, 4.115, 14.57], [2.294, 6.891, 17.36], [10.114, 1.962, 18.23], [11.404, 5.456, 21.838], [3.347, 5.462, 21.877], [8.915, 3.714, 20.069], [7.27, 0.528, 18.006], [2.199, 0.206, 21.457], [7.515, 2.577, 17.788], [11.441, 3.706, 19.88], [3.348, 8.955, 21.877], [10.246, 5.454, 18.212], [6.149, 5.468, 21.818], [2.576, 2.481, 15.732], [4.779, 8.961, 20.342], [4.132, 7.108, 16.873], [7.525, 9.796, 15.045], [6.61, 7.285, 16.134], [6.15, 1.967, 21.82], [10.358, 8.977, 18.277], [11.441, 7.208, 19.881], [6.19, 7.213, 19.86], [3.655, 8.898, 15.827], [6.284, 4.193, 15.791], [10.032, 5.464, 20.365], [3.928, 1.166, 14.973], [10.032, 1.964, 20.364], [2.199, 7.208, 21.459], [8.917, 7.216, 20.069], [7.44, 0.216, 21.452], [6.149, 8.965, 21.816], [4.196, -0.031, 17.089], [2.201, 3.707, 21.459], [3.661, 0.208, 20.059], [6.189, 3.711, 19.864], [8.603, 0.602, 14.079], [11.362, 9.168, 16.005], [2.372, 0.822, 17.176], [7.442, 3.715, 21.452], [11.088, 1.768, 15.553], [8.784, 0.141, 16.61], [8.589, 5.466, 21.882], [3.712, 3.426, 16.932], [3.664, 3.711, 20.062], [11.404, 8.964, 21.836], [9.511, 2.304, 14.334], [9.597, 6.814, 15.769], [3.351, 1.957, 21.876], [1.72, 6.831, 14.478], [7.442, 7.215, 21.449], [5.094, 5.696, 18.13], [9.169, 3.873, 15.747], [7.079, 7.237, 18.109], [9.223, 3.701, 17.738], [6.173, 10.465, 16.433], [4.78, 1.96, 20.345], [8.592, 1.967, 21.887], [8.913, 0.217, 20.07], [5.617, 3.685, 17.541], [8.589, 8.967, 21.882], [4.78, 5.463, 20.344], [10.843, 0.242, 17.258], [3.661, 7.211, 20.057], [10.031, 8.966, 20.363], [7.957, 10.04, 11.645], [10.842, 8.763, 13.318], [7.668, 9.021, 18.316], [6.188, 0.214, 19.863], [11.409, 1.958, 21.833], [11.44, 0.204, 19.878], [10.92, 7.236, 17.464], [10.018, 7.035, 13.773], [7.711, 5.541, 15.646], [7.235, 1.036, 12.547], [8.23, 5.63, 13.707], [2.065, 8.861, 14.48], [4.746, 8.814, 18.165], [8.107, 7.365, 11.299], [9.654, 10.202, 12.511], [5.145, 1.603, 18.136], [2.171, 1.831, 11.441]]}, "run_times": ["melt and quench of 2 cells with the learned potential PET-MAD, 64 runs (153 atoms): 2,410 to 6,810 s each on 4 vCPUs (AMD EPYC, Intel Xeon).", "r²SCAN relaxation, 128 runs (153 atoms): 100 to 807 s each on 16 vCPUs (AMD EPYC, Intel Xeon).", "HSE06 single point, 4 runs (153 atoms): 536 to 932 s each on 16 vCPUs (AMD EPYC, Intel Xeon)."]}